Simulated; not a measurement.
{"formula": "Sr2SbI", "space_group": "R-3m", "property": "relaxed structure and formation energy", "method": {"name": "r²SCAN+rVV10", "program": "dft"}, "notes": ["A learned potential took the relaxation's first steps, and DFT finished it. No distortion of lower symmetry was looked for, except any that an order of spins or orbitals brings, so the crystal may be unstable against one.", "The values with spin–orbit coupling rest on a further run, with no atom moved. All the others leave it out.", "The hull is built from a list of measured and predicted phases of these elements, in the same method. Most of those were relaxed by a learned potential and then loosely by DFT, which in a few left the potential's cell as it was.", "The gap in r²SCAN+rVV10 is typically 20 to 30% too narrow, by our tests.", "With spin–orbit coupling a gap in r²SCAN+rVV10 is usually too narrow, so it needn't be nearer the real one than the gap without."], "structure": {"cell": {"a": 4.83, "c": 23.334}, "sites": [["Sr", "6c", 0, 0, 0.2624], ["Sb", "3a", 0, 0, 0], ["I", "3b", 0, 0, 0.5]], "relaxed_in": "r²SCAN+rVV10", "before_relaxation": {"source": "a calculated one, made by putting other elements into a structure from the Materials Project or the Crystallography Open Database and relaxing it with the learned potential PET-OMat", "space_group": "R-3m", "cell": {"a": 4.878, "c": 23.806}, "sites": [["Sr", "6c", 0, 0, 0.2636], ["Sb", "3a", 0, 0, 0], ["I", "3b", 0, 0, 0.5]]}}, "values": {"formation_energy_eV_per_atom": -1.577, "energy_above_hull_meV_per_atom": 9, "cohesive_energy_eV_per_atom": 3.61, "band_gap_eV": 1.39, "gap_is_direct": false, "least_direct_gap_eV": 1.64, "density_g_per_cm3": 4.48, "volume_Å3_per_atom": 39.29, "magnetic_order": "none", "formation_energy_with_spin_orbit_eV_per_atom": -1.57, "band_gap_with_spin_orbit_eV": 1.21, "least_direct_gap_with_spin_orbit_eV": 1.56, "dimensions_of_bonding": 3, "is_polar": false, "nearest_neighbours_Å": {"Sr–Sb": 3.24, "Sr–I": 3.57}, "neighbours": {"Sr": "3 Sb at 3.24 Å and 3 I at 3.57 Å", "Sb": "6 Sr at 3.24 Å [octahedron, angles 84 to 96°]", "I": "6 Sr at 3.57 Å [ISr₆ octahedron, angles 85 to 95°]"}, "lowest_mixture_of_other_formulas": [{"formula": "Sr8Sb5I", "space_group": "I-4", "share_of_atoms": 0.5, "formation_energy_eV_per_atom": -1.381, "structure_is_from": "Alexandria"}, {"formula": "Sr3SbI3", "space_group": "I4_132", "share_of_atoms": 0.5, "formation_energy_eV_per_atom": -1.76, "structure_is_from": "the Materials Project"}], "energy_above_that_mixture_meV_per_atom": -6}, "notes_on_the_results": {"notes": ["Through its 3 I, Sr shares edges with 3 Sr, and corners with 9 Sr (Sr–I–Sr 85 to 180°). That count leaves out Sb.", "The formation energy is relative to fcc Sr (ferromagnetic in r²SCAN+rVV10, unlike the real metal; the moments lower that metal by about 8 meV per Sr atom), rhombohedral Sb and solid I₂.", "The crystal lies 9 meV per atom above another structure of this formula, one from OQMD in space group C2/c. That structure has a formation energy of −1.586 eV per atom and 38.8 Å³ per atom, and is listed with 16 atoms in its primitive cell. On its own mesh of k-points, that structure's gap is 1.4 eV in r²SCAN+rVV10.", "No moments survive from a start with parallel spins.", "The band gap is indirect, from Γ to the zone-boundary point k = (0, 0.5, 1). The least direct gap lies at the zone-boundary point k = (0, 0.5, 1). Here k is in the reciprocal axes of the conventional cell."], "on_the_method": {"known_error": "On compounds with a large volume per atom in our tests, it missed measured formation enthalpies by 0.06 eV per atom and volumes by 1.7% on average. Its competing phases and elements may have used any of our builds. Put on one zero, their energies agreed within 0.13 meV per atom in nine of ten, but about one magnetic run in fifty ended in another state."}}, "run_times": {"relaxation_and_ground_state": ["r²SCAN+rVV10 single point, 2 runs (4 atoms): 5 s (32 k-points) and 11 s (64 k-points, spin-polarised) on 4 vCPUs (Intel Xeon).", "r²SCAN+rVV10 relaxation, 2 runs (4 atoms): 8 s (64 k-points, 5 steps) and 11 s (256 k-points, 2 steps) on 4 vCPUs (Intel Xeon).", "r²SCAN+rVV10 single point with band energies, 2 runs (4 atoms, 64 k-points): 9 s (bands at 48 k-points) and 10 s (bands at 9 k-points) on 4 vCPUs (Intel Xeon).", "r²SCAN+rVV10+SOC single point with band energies (4 atoms, 32 k-points, bands at 8 k-points): 14 s on 4 vCPUs (Intel Xeon).", "r²SCAN+rVV10+SOC single point with band energies (4 atoms, 32 k-points, with a search for the band edges over many further k-points): 6 s on 16 vCPUs (Intel Xeon).", "Together these used 6.1 vCPU-minutes."]}}